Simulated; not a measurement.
{"formula": "KZn4P3", "space_group": "R-3m", "property": "Seebeck coefficient against doping and temperature", "of": {"carriers": "electrons"}, "method": {"name": "Boltzmann equation at a constant relaxation time, on HSE06's bands with spin–orbit coupling, as our own script fitted them to its levels and r²SCAN's", "program": "The DFT code and BoltzTraP2 26.3.1", "known_error": "In our tests on 16 doped crystals with gaps under 1 eV in r²SCAN, it missed 66 measured coefficients by 20 μV/K in the median, and nine in ten by under 70. Our checks add no k-points between the lines that a note describes, so a value can occasionally be off by several times what they show, above all where many bands cross near an edge, as in a supercell."}, "notes": ["Each mass is that of one parabolic band with as many electrons and the same conductivity or Seebeck coefficient. Those are of the electrons alone, and count the undoped crystal's own among them.", "The values without an axis are for grains of all orientations side by side.", "While one sign of carrier conducts, the coefficient depends on how the relaxation time changes with energy, and not on its length. The second set of values has scattering in proportion to the density of states, which in doped crystals missed measurements by more, nearly always falling short, and sometimes had the wrong sign.", "The highest power factor is sought among the dopings of 10¹⁷ to 10²¹ per cm³ that give the coefficient the carriers' own sign, and leave the Fermi level within 0.5 eV of the gap.", "Doping only moves the Fermi level in the static crystal's bands, which is crude at 10²¹ per cm³. Phonon drag and polarons are left out, and whether the crystal can be so doped or so heated isn't calculated."], "caution": "Some of these results are doubtful; see the notes after them.", "values": {"net_doping_per_cm3": [1e+18, 1e+19, 1e+20, 1e+21], "seebeck_coefficient_microvolt_per_K": {"300 K": [-583, -385, -194, -36], "600 K": [-652, -453, -256, -70], "900 K": [-675, -488, -290, -96]}, "seebeck_coefficient_with_scattering_by_density_of_states_microvolt_per_K": {"300 K": [-551, -354, -173, -38], "600 K": [-642, -444, -250, -70], "900 K": [-661, -484, -287, -94]}, "seebeck_coefficient_by_axis_microvolt_per_K": {"a": {"300 K": [-584, -387, -195, -37], "600 K": [-653, -454, -257, -71], "900 K": [-676, -489, -290, -97]}, "c": {"300 K": [-554, -356, -164, -25], "600 K": [-621, -423, -226, -52], "900 K": [-649, -459, -261, -76]}}, "conductivity_over_relaxation_time_1e18_per_ohm_m_s": {"300 K": [0.086, 0.86, 8.5, 79], "600 K": [0.083, 0.83, 8.2, 78], "900 K": [0.082, 0.81, 8.0, 76]}, "conductivity_over_relaxation_time_by_axis_1e18_per_ohm_m_s": {"a": {"300 K": [0.12, 1.2, 12, 110], "600 K": [0.12, 1.2, 12, 110], "900 K": [0.12, 1.2, 12, 110]}, "c": {"300 K": [0.013, 0.13, 1.2, 6.4], "600 K": [0.0097, 0.096, 0.91, 6.2], "900 K": [0.0083, 0.082, 0.79, 5.9]}}, "undoped_seebeck_coefficient_microvolt_per_K": {"600 K": -367, "900 K": -271}, "undoped_seebeck_coefficient_with_scattering_by_density_of_states_microvolt_per_K": {"600 K": null, "900 K": null}, "undoped_seebeck_coefficient_by_axis_microvolt_per_K": {"a": {"600 K": -366, "900 K": -269}, "c": {"600 K": -383, "900 K": -356}}, "undoped_conductivity_over_relaxation_time_1e18_per_ohm_m_s": {"600 K": 0.00017, "900 K": 0.013}, "undoped_conductivity_over_relaxation_time_by_axis_1e18_per_ohm_m_s": {"a": {"600 K": 0.00024, "900 K": 0.019}, "c": {"600 K": 1.9e-05, "900 K": 0.0012}}, "undoped_carriers_of_each_sign_per_cm3": {"600 K": 1300000000000000.0, "900 K": 1e+17}, "fermi_level_above_the_conduction_band_bottom_eV": {"300 K": [-0.11, -0.05, 0.02, 0.2], "600 K": [-0.27, -0.15, -0.03, 0.2], "900 K": [-0.45, -0.27, -0.08, 0.2]}, "conductivity_mass_in_electron_masses": {"300 K": [0.33, 0.33, 0.33, 0.36], "600 K": [0.34, 0.34, 0.34, 0.36], "900 K": [0.35, 0.35, 0.35, 0.37]}, "seebeck_mass_in_electron_masses": {"300 K": [2.0, 2.0, 2.0, 1.2], "600 K": [1.7, 1.7, 1.7, 1.2], "900 K": [1.5, 1.5, 1.4, 1.1]}, "highest_power_factor_over_relaxation_time_1e10_W_per_m_K2_s": {"300 K": 33, "600 K": 65, "900 K": 92}, "doping_at_that_power_factor_per_cm3": {"300 K": 2e+20, "600 K": 3e+20, "900 K": 4e+20}, "seebeck_coefficient_at_that_power_factor_microvolt_per_K": {"300 K": -155, "600 K": -169, "900 K": -171}, "gap_of_these_bands_eV": 1.17}, "structure": {"cell": {"a": 4.015, "c": 34.23}, "sites": [["K", "3a", 0, 0, 0], ["Zn", "6c", 0, 0, 0.1964], ["Zn", "6c", 0, 0, 0.4134], ["P", "3b", 0, 0, 0.5], ["P", "6c", 0, 0, 0.265]], "relaxed_in": "r²SCAN", "starting_structure": "a measured one from the Crystallography Open Database"}, "ground_state": {"method": "r²SCAN", "program": "dft", "energy_above_hull_meV_per_atom": 0, "magnetic_order": "none"}, "notes_on_the_results": {"notes": ["The bands are r²SCAN's, corrected by a fit to HSE06's own levels at 39 k-points. Near the edges the fit misses a point that is left out of it by about 6 meV, on average.", "The bands have a gap of 1.17 eV, against a gap of 0.72 eV in r²SCAN with spin–orbit coupling.", "Within 0.3 eV of their bottom, the conduction bands have minima at the zone-boundary point k = (0, 0.5, 1) (3 valleys) and at Γ (one valley, 0.22 eV higher). Here k is in the reciprocal axes of the conventional cell. Valleys with a barrier of under 15 meV between them count as one. Where two bands cross, the interpolation can make the crossing look like a valley.", "The sums count the calculated bands' states within 1.2 eV of the band edges, with BoltzTraP2's limit on the Fermi function's argument (fd._FD_XMAX) set to 60. For the second set, our script finds the mean squared velocity at each energy in bins of 0.005 meV, on up to eight randomly shifted k-meshes.", "BoltzTraP2 interpolated the bands from 950 k-points that symmetry leaves distinct, and misses further points near the edges by about 1 meV. The crystal's lattice planes lie up to 11.4 Å apart, so each k-point near a band edge was put on a line of 16 across the zone, at right angles to those planes. As a check, the sums were repeated with lines of half as many, and with a Fourier series that is smoother from one line to the next, each time with other random shifts. That changes the given tables of Seebeck coefficients and conductivities by 5% or less, with a coefficient's size taken as at least 86 μV/K and at most 500. Any that it changes by over 5%, or doesn't give, is null, as is an axis's coefficient wherever its conductivity is. So is any mass or power factor that rests on one, or itself changes by over 10%, or whose best doping isn't settled.", "The undoped crystal's own electrons and holes change the coefficient by 10 μV/K or more up to 10¹⁸ per cm³ at 900 K, and the second set's often at heavier doping and lower temperature too. Those values hang on the gap, and on giving electrons and holes the same relaxation time.", "The undoped values hang on the gap, and the coefficient above all on the assumption that electrons and holes have the same relaxation time. At 600 K they hold only for a perfect crystal, since a real one's defects can outnumber so few carriers. At 300 K so few carriers cross the gap that they aren't given.", "The remaining notes are on the crystal's structure and ground state.", "Learned potentials relaxed some other structures of this formula and put them higher, and DFT didn't calculate them, so one may still be lower.", "At its size, the gap in r²SCAN is typically 20 to 40% too narrow, by our tests, and can be under half the real one."]}, "run_times": {"this_property": ["r²SCAN+SOC single point with band energies, 3 runs (8 atoms, 98 k-points): from 10 s (bands at 42 k-points) to 26 s (bands at 178 k-points) on 16 vCPUs (AMD EPYC), summing to 53 s.", "r²SCAN+SOC single point with band energies (8 atoms, 98 k-points, bands at 8 k-points): 19 s on 4 vCPUs (Intel Xeon).", "Gaussian-process model of a hybrid's correction to the bands, 3 runs: 1 s each on 4 vCPUs (Intel Xeon), summing to 3 s.", "HSE06+SOC single point with band energies, 2 runs (8 atoms, 49 k-points, light settings): 63 s (bands at 13 k-points) and 75 s (bands at 18 k-points) on 16 vCPUs (AMD EPYC).", "r²SCAN+SOC single point with band energies, 4 runs (8 atoms, 98 k-points): from 31 s (bands at 166 k-points) to 1.7 min (bands at 167 k-points) on 16 vCPUs (Intel Xeon), summing to 4.4 min.", "BoltzTraP2, band interpolation and Boltzmann transport, 3 runs (8 atoms, 9 bands): from 17 s (486 irreducible k-points) to 28 s (950 irreducible k-points) on 4 vCPUs (AMD EPYC), summing to 70 s.", "BoltzTraP2, band interpolation and search for valleys (8 atoms, 9 bands, 291 irreducible k-points): 5 s on 4 vCPUs (AMD EPYC).", "Together these used 2.1 vCPU-hours."]}}